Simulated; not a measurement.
{"formula": "Sc6IrAl5", "space_group": "Cmmm", "property": "orbital make-up of the electronic states", "method": {"name": "r²SCAN, with Löwdin's projections of the states", "program": "our DFT code", "known_error": "In our tests on 61 crystals, our DFT code and VASP agreed within 0.05 eV on a centre and 1 point on a share nine times in ten, but another choice of orbitals often changes a share by 10 to 60% of itself, and typically moves a centre by 0.1 eV, or by 0.3 for an early metal's d and 0.7 for a metal's p."}, "notes": ["Our DFT code projects the states on free atoms' orbitals, made orthogonal by Löwdin's method, and our own script averages over energy, so counts and shares are approximate.", "A shell's centre is the mean energy of the middle 80% of its filled states, over all its element's atoms, and its marks are the means around their 10% and 90% points. Its count includes its share of the bonds, so a formally empty shell has one too.", "Energies are from the Fermi level, and states are counted down to −12 eV, or −17 for Sc 3d and Al 3p. A shell may have gaps between its marks, so its centre is a mean and needn't be a level. Weight in a distant band can pull a mark far out, and the centre too.", "Densities of states are of both spins, and are converged to about 5%, except beside narrow peaks and in dips. Those at the Fermi level are averaged over about 0.1 eV, so beside a steep edge they take in its tail.", "The rest of the states lies in shells that aren't named, such as most elements' outer s, or in no orbital, as between the atoms. Most metals' empty p shells aren't projected on, so their neighbours' counts and shares take in part of that weight.", "The d shell of Sc is wide enough to take in part of the neighbours' states, so its weight in the filled states and at the Fermi level can be too high.", "These states are calculated without spin–orbit coupling, which would split Ir 5d."], "structure": {"cell": {"a": 4.744, "b": 14.216, "c": 6.64}, "sites": [["Sc", "4k", 0, 0, 0.2454], ["Sc", "8n", 0, 0.3379, 0.2453], ["Ir", "2b", 0.5, 0, 0], ["Al", "2c", 0.5, 0, 0.5], ["Al", "4i", 0, 0.1684, 0], ["Al", "4j", 0, 0.1706, 0.5]], "relaxed_in": "r²SCAN", "starting_structure": "a calculated one from the Alexandria database"}, "values": {"filled_shells": {"Sc 3d": {"electrons_per_atom": 2.0, "centre_eV": -2.24, "lower_mark_eV": -5.0, "upper_mark_eV": -0.5}, "Ir 5d": {"electrons_per_atom": 8.0, "centre_eV": -3.21, "lower_mark_eV": -4.0, "upper_mark_eV": -2.2}, "Al 3p": {"electrons_per_atom": 2.4, "centre_eV": -2.87, "lower_mark_eV": -5.9, "upper_mark_eV": -1.1}}, "states_at_the_fermi_level_per_eV_per_atom": 0.32, "mean_states_per_eV_per_atom_in_ranges_from_the_fermi_level": {"−1.5 to 0 eV": 0.42, "−0.3 to 0 eV": 0.31, "0 to 0.3 eV": 0.39, "0 to 1.5 eV": 1.2}, "shares_at_the_fermi_level_percent": {"Sc 3d": 63, "Al 3p": 13, "Ir 5d": 10, "the rest": 13}, "states_at_the_fermi_level_per_eV_per_atom_of_its_element": {"Sc 3d": 0.4, "Ir 5d": 0.39, "Al 3p": 0.1}}, "ground_state": {"method": "r²SCAN", "program": "our DFT code", "energy_above_hull_meV_per_atom": 45, "magnetic_order": "none"}, "notes_on_the_results": {"notes": ["Within 1.5 eV of the Fermi level the density of states, per eV and atom and averaged over about 0.1 eV, is highest (1.58) at +0.65 eV. Within 1.5 eV of the Fermi level it is lowest (0.27) at −0.60 eV."]}, "run_times": {"this_property": ["Our DFT code, r²SCAN single point with density of states (12 atoms, 384 k-points, 2,250-point k-mesh for the density of states): 38 s on 16 vCPUs (AMD EPYC)."]}}